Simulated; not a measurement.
{"formula": "La2PdSi", "space_group": "Amm2", "property": "orbital make-up of the electronic states", "method": {"name": "r²SCAN, with Löwdin's projections of the states", "program": "our DFT code", "known_error": "In our tests on 61 crystals, our DFT code and VASP agreed within 0.05 eV on a centre and 1 point on a share nine times in ten, but another choice of orbitals often changes a share by 10 to 60% of itself, and typically moves a centre by 0.1 eV, or by 0.3 for an early metal's d and 0.7 for a metal's p."}, "notes": ["Our DFT code projects the states on free atoms' orbitals, made orthogonal by Löwdin's method, and our own script averages over energy, so counts and shares are approximate.", "A shell's centre is the mean energy of the middle 80% of its filled states, over all its element's atoms, and its marks are the means around their 10% and 90% points. Its count includes its share of the bonds, so a formally empty shell has one too.", "Energies are from the Fermi level, and states are counted down to −12 eV, or −17 for La 5d and Si 3p. A shell may have gaps between its marks, so its centre is a mean and needn't be a level. Weight in a distant band can pull a mark far out, and the centre too.", "Densities of states are of both spins, and are converged to about 5%, except beside narrow peaks and in dips. Those at the Fermi level are averaged over about 0.1 eV, so beside a steep edge they take in its tail.", "The rest of the states lies in shells that aren't named, such as most elements' outer s, or in no orbital, as between the atoms. Most metals' empty p shells aren't projected on, so their neighbours' counts and shares take in part of that weight.", "The d shell of La is wide enough to take in part of the neighbours' states, so its weight in the filled states and at the Fermi level can be too high.", "The f shell of La is empty in the free atom, so its count is mixed in from other states, and its weight in the filled states and at the Fermi level depends much on the projection."], "caution": "The crystal's structure or ground state is in some doubt; see the notes after the results.", "structure": {"cell": {"a": 4.377, "b": 4.259, "c": 11.287}, "sites": [["La", "2a", 0, 0, 0], ["La", "2b", 0.5, 0, 0.2743], ["Pd", "2a", 0, 0, 0.7064], ["Si", "2b", 0.5, 0, 0.566]], "relaxed_in": "r²SCAN", "starting_structure": "a calculated one from the Alexandria database"}, "values": {"filled_shells": {"La 5d": {"electrons_per_atom": 2.0, "centre_eV": -1.99, "lower_mark_eV": -5.2, "upper_mark_eV": -0.5}, "La 4f": {"electrons_per_atom": 0.2, "centre_eV": -1.57, "lower_mark_eV": -4.0, "upper_mark_eV": -0.3}, "Pd 4d": {"electrons_per_atom": 9.2, "centre_eV": -3.43, "lower_mark_eV": -3.9, "upper_mark_eV": -2.5}, "Si 3p": {"electrons_per_atom": 3.0, "centre_eV": -1.91, "lower_mark_eV": -3.8, "upper_mark_eV": -0.5}}, "states_at_the_fermi_level_per_eV_per_atom": 0.48, "mean_states_per_eV_per_atom_in_ranges_from_the_fermi_level": {"−1.5 to 0 eV": 0.75, "−0.3 to 0 eV": 0.3, "0 to 0.3 eV": 0.92, "0 to 1.5 eV": 0.99}, "shares_at_the_fermi_level_percent": {"La 5d": 51, "Si 3p": 17, "La 4f": 7, "Pd 4d": 6, "the rest": 19}, "states_at_the_fermi_level_per_eV_per_atom_of_its_element": {"La 5d": 0.49, "La 4f": 0.064, "Pd 4d": 0.12, "Si 3p": 0.34}}, "ground_state": {"method": "r²SCAN", "program": "our DFT code", "energy_above_hull_meV_per_atom": 25, "magnetic_order": "none"}, "notes_on_the_results": {"notes": ["Within 1.5 eV of the Fermi level the density of states, per eV and atom and averaged over about 0.1 eV, is highest (1.28) at +0.95 eV. Within 1.5 eV of the Fermi level it is lowest (0.28) at −0.15 eV.", "The remaining notes are on the crystal's structure and ground state.", "Learned potentials relaxed some other structures of this formula and put them higher, and DFT didn't calculate them, so one may still be lower."]}, "run_times": {"this_property": ["Our DFT code, r²SCAN single point with density of states (4 atoms, 648 k-points, 4,335-point k-mesh for the density of states): 25 s on 16 vCPUs (AMD EPYC)."]}}